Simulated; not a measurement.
{"material": "amorphous SiO₂/largely crystalline HfO₂ with an oxide layer of 75% Gd and 25% Th", "family": "dipole layers between amorphous silica and largely crystalline hafnia", "design": {"dopant": "Gd", "codopant": "Th", "share": 25}, "added_cations_1e14_per_cm2": {"Gd": 5.44, "Th": 1.81}, "method": "Learned potentials made this structure. NEP89 quenched the two films, and PET-MAD relaxed them, and then, with every mass set to 25 u, melted the middle of the stack at 5000 K, held it at 3200 K for 4.5 ps, cooled it to 1400 K in 9 ps and then to 100 K, and relaxed it. r²SCAN in VASP at 420 eV (PAW, Γ point, dipole correction) then relaxed it for up to 12 steps, towards 0.12 eV/Å. Atoms tagged 0 stayed where the potentials put them, and those tagged 2 moved as one body. A threshold shift is the vacuum step of a blank, which is the same stack with a layer of HfO₂, less this stack's. The learned potential is poor for open 4f shells, so it melted Y in place of Gd, and only the DFT relaxation tells the two apart. There Gd is trivalent, with its 4f electrons held in the core, so their levels are left out of the gap. Our DFT code has no PAW file of Eu, Gd or Yb with 4f in the core, so VASP calculated these cells. The undoped ones are our DFT code's.", "check_against_measurements": "This method missed its check: for six elements, differences between mean shifts were 0.32 V off, where 0.25 was allowed and predicting no change gives 0.44. That supports a large change's direction, and not its size. The other quantities are unchecked. Measured with Gd alone, in other stacks: about −0.35 V from a cap of unknown dose, though +0.11 V without the gate's silicon overlayer (Caraveo-Frescas et al., Applied Physics Letters, 2012). No measured shift was compared for Th.", "limits": "There is no silicon channel, gate metal or fixed charge, and the layer was put at the interface by hand. The potentials have no explicit long-range electrostatics. PET-MAD's energies favour large dipoles more than r²SCAN's do, so it probably exaggerates differences between layers. The slab's free faces can set its gap. The melt's height is fixed by an assumed volume for each oxide, which the added thickness mostly repeats.", "note": "This is one small glass. Its step scatters from glass to glass by 0.6 to 1.2 V, depending on the layer, so only the mean of many is a prediction. A state's shares are of its weight inside VASP's PAW spheres, and another division would give other shares.", "zero_of_the_shifts": "The blank only adds HfO₂ to HfO₂, which should shift nothing, yet its vacuum step lies 0.26 ± 0.05 V from that of the stack with no layer, for an unknown cause. So the zero of these shifts is unsure by about that much, and those from the blank were mostly more negative than the measured ones.", "threshold_shift_of_all_cells_V": {"mean": -0.355, "standard_error": 0.073, "cells": 128, "mean_from_the_stack_with_no_layer": -0.09}, "r2SCAN": {"vacuum_step_hafnia_less_silica_eV": -1.711, "slab_gap_eV": 4.129, "highest_filled_state_shares": {"Si": 0.0, "O": 0.95, "Hf": 0.02, "Gd": 0.03, "Th": 0.0}, "lowest_empty_state_shares": {"Si": 0.0, "O": 0.17, "Hf": 0.77, "Gd": 0.06, "Th": 0.0}, "threshold_shift_V": 0.231, "largest_force_left_eV_per_angstrom": 0.166, "dopants": {"Gd": {"effective_coordination_number": 5.53, "oxygen_bond_angstrom": 2.305, "share_of_its_oxygens_on_Si": 0.1, "share_of_its_oxygens_on_Hf": 0.83}, "Th": {"effective_coordination_number": 5.96, "oxygen_bond_angstrom": 2.337, "share_of_its_oxygens_on_Si": 0.25, "share_of_its_oxygens_on_Hf": 0.58}}, "Si_O_Si_bridges": 45, "oxygens_on_one_Si": 6, "O_O_bonds": 0}, "structure_from_the_learned_potentials": {"cell_angstrom": [10.5, 10.5, 29.0], "elements": "Si O Si O O O O O O Si O O Si O O O Si O O O Si O O O Si O O O O O Si O Si Si Si Si Si Si O O O O O Si Si O O O Si O O Si O Si Si O O Si O Si O O O O Si O O O O O Si O O Hf O O O O O O O O Hf Hf O Hf O O Hf O O O O O O O O O Hf Hf Hf Hf Hf Hf Hf O Hf O O O O O Hf Hf Hf Hf O O O Hf O O O Hf O O O Hf O O O O O Hf Hf O O O O Hf O Hf O O O Gd O O Th Gd Gd O O O O O Gd Gd O O Th O Gd O O", "tags": "001010011000010001111111000001010000111000110110110101100110010001101110211221221112112121212112221212111221111211212211222211222212122112121221111111111111111111111", "positions_angstrom": [[4.132, 8.754, 5.741], [2.688, 8.373, 5.039], [9.482, 8.174, 12.764], [7.721, 10.191, 6.102], [8.155, 8.635, 11.973], [3.812, 10.216, 6.349], [1.936, 1.716, 5.859], [4.107, 2.837, 10.024], [1.661, 9.572, 11.462], [5.612, 3.394, 6.453], [0.353, 2.418, 7.949], [10.269, 0.332, 6.455], [8.254, 7.881, 8.276], [9.236, 2.876, 10.133], [8.756, 3.938, 7.711], [3.432, 5.638, 8.159], [9.342, 2.672, 8.543], [1.999, 1.438, 10.511], [2.377, 7.028, 12.083], [6.677, 2.257, 10.254], [2.779, 8.389, 11.301], [5.85, 4.713, 10.403], [7.719, 3.884, 12.071], [1.431, 6.17, 9.829], [0.407, 1.832, 6.411], [3.043, 1.366, 8.129], [9.001, 9.326, 8.259], [4.945, 4.82, 6.03], [0.233, 7.231, 5.36], [10.388, 7.379, 11.678], [9.237, 6.753, 5.799], [3.185, 8.018, 9.756], [8.638, 3.799, 6.084], [2.546, 6.866, 8.784], [3.883, 5.871, 6.604], [1.753, 7.31, 5.886], [1.055, 6.236, 11.452], [7.996, 2.544, 11.147], [4.368, 0.232, 10.122], [9.83, 2.774, 5.584], [2.514, 5.866, 5.709], [5.71, 3.415, 8.057], [9.218, 1.452, 14.53], [1.745, 0.661, 11.9], [7.04, 8.724, 5.883], [4.574, 8.001, 15.144], [9.9, 9.674, 13.311], [8.46, 1.379, 8.065], [5.587, 3.317, 9.648], [8.408, 1.256, 12.033], [4.424, 7.41, 6.629], [7.222, 7.768, 11.012], [5.634, 8.903, 5.079], [6.403, 4.927, 11.923], [9.511, 0.736, 13.115], [9.16, 6.843, 7.422], [8.917, 5.226, 5.371], [3.377, 1.447, 9.687], [7.996, 7.23, 9.706], [3.354, 1.25, 6.56], [6.888, 8.104, 7.405], [0.749, 4.894, 12.255], [7.098, 3.296, 5.788], [4.581, 2.198, 6.049], [8.854, 0.055, 7.215], [0.408, 1.403, 12.537], [4.111, 8.937, 12.054], [1.863, 7.658, 7.506], [6.787, 6.507, 11.925], [6.119, 8.818, 10.474], [5.208, 9.915, 11.234], [8.114, 7.74, 5.136], [9.266, 1.64, 23.907], [6.079, 8.301, 16.548], [0.014, 5.596, 19.821], [6.457, 1.637, 23.957], [9.267, 5.142, 23.904], [2.054, 10.069, 18.442], [1.527, 3.388, 22.145], [4.022, 8.638, 23.908], [7.365, 1.337, 17.917], [0.029, 8.27, 19.766], [3.568, 0.031, 19.651], [0.061, 10.386, 23.533], [7.354, 4.018, 17.23], [3.795, 3.594, 19.621], [4.017, 1.644, 23.903], [7.84, 5.14, 20.055], [7.894, 1.639, 22.434], [3.96, 1.433, 18.144], [4.058, 6.887, 21.948], [1.35, 3.249, 15.515], [9.273, 8.64, 23.907], [6.846, 7.086, 18.295], [2.034, 3.491, 18.407], [4.014, 5.142, 23.908], [6.456, 5.138, 23.958], [4.052, 3.395, 21.948], [5.897, 5.256, 17.735], [5.311, 6.888, 23.534], [8.54, 6.51, 15.72], [2.646, 5.14, 22.432], [7.879, 3.259, 19.033], [8.835, 6.884, 19.407], [1.532, 6.946, 19.833], [6.777, 3.389, 22.144], [0.064, 6.889, 23.529], [0.029, 0.603, 17.191], [5.669, 3.334, 18.927], [7.794, 1.679, 20.373], [9.765, 3.479, 18.502], [9.303, 3.387, 21.95], [0.62, 3.492, 19.933], [2.841, 7.952, 16.502], [7.894, 5.139, 22.433], [7.309, 10.421, 19.598], [9.306, 10.387, 21.95], [1.207, 5.139, 23.955], [9.47, 6.516, 17.501], [0.137, 10.305, 19.064], [1.207, 1.638, 23.961], [6.463, 8.64, 23.959], [6.78, 10.388, 22.141], [5.306, 3.389, 23.531], [5.426, 9.814, 19.358], [5.376, 4.688, 13.107], [6.782, 6.89, 22.147], [5.314, 10.387, 23.532], [1.53, 10.389, 22.145], [4.057, 10.385, 21.951], [1.791, 6.903, 17.916], [9.307, 6.89, 21.947], [2.968, 1.806, 20.407], [2.649, 8.64, 22.434], [2.643, 1.639, 22.434], [0.314, 1.507, 20.012], [2.385, 4.98, 20.396], [1.533, 6.89, 22.139], [2.985, 8.503, 20.32], [0.057, 3.387, 23.534], [4.638, 5.546, 19.341], [7.898, 8.639, 22.435], [1.213, 8.637, 23.957], [8.762, 9.739, 18.463], [5.796, 0.219, 12.471], [0.853, 5.034, 16.854], [4.622, 4.39, 16.494], [4.432, 7.87, 17.732], [2.104, 1.426, 16.623], [0.037, 3.603, 13.842], [5.569, 2.172, 16.875], [8.044, 8.508, 16.056], [2.522, 9.763, 15.679], [6.468, 6.305, 15.815], [2.859, 0.856, 13.007], [9.239, 7.225, 14.018], [8.538, 0.158, 16.364], [5.256, 7.532, 19.971], [9.748, 4.937, 15.322], [7.6, 8.47, 20.364], [4.399, 10.334, 14.231], [4.038, 1.68, 15.418], [4.424, 5.671, 14.724], [2.412, 6.286, 15.504], [6.067, 10.295, 16.049]]}, "structure_after_r2SCAN": {"cell_angstrom": [10.5, 10.5, 29.0], "elements": "Si O Si O O O O O O Si O O Si O O O Si O O O Si O O O Si O O O O O Si O Si Si Si Si Si Si O O O O O Si Si O O O Si O O Si O Si Si O O Si O Si O O O O Si O O O O O Si O O Hf O O O O O O O O Hf Hf O Hf O O Hf O O O O O O O O O Hf Hf Hf Hf Hf Hf Hf O Hf O O O O O Hf Hf Hf Hf O O O Hf O O O Hf O O O Hf O O O O O Hf Hf O O O O Hf O Hf O O O Gd O O Th Gd Gd O O O O O Gd Gd O O Th O Gd O O", "tags": "001010011000010001111111000001010000111000110110110101100110010001101110211221221112112121212112221212111221111211212211222211222212122112121221111111111111111111111", "positions_angstrom": [[4.132, 8.754, 5.741], [2.688, 8.373, 5.039], [9.533, 8.253, 12.849], [7.721, 10.191, 6.102], [8.227, 8.667, 11.99], [3.812, 10.216, 6.349], [1.936, 1.716, 5.859], [4.18, 2.828, 10.044], [1.826, 9.585, 11.545], [5.612, 3.394, 6.453], [0.353, 2.418, 7.949], [10.269, 0.332, 6.455], [8.254, 7.881, 8.276], [9.308, 2.897, 10.125], [8.756, 3.938, 7.711], [3.432, 5.638, 8.159], [9.342, 2.672, 8.543], [2.098, 1.418, 10.514], [2.506, 7.049, 12.076], [6.766, 2.324, 10.26], [2.932, 8.404, 11.302], [5.878, 4.76, 10.38], [7.801, 3.992, 12.018], [1.426, 6.243, 9.848], [0.407, 1.832, 6.411], [3.043, 1.366, 8.129], [9.001, 9.326, 8.259], [4.945, 4.82, 6.03], [0.233, 7.231, 5.36], [10.504, 7.49, 11.796], [9.237, 6.753, 5.799], [3.251, 8.012, 9.738], [8.638, 3.799, 6.084], [2.546, 6.866, 8.784], [3.883, 5.871, 6.604], [1.753, 7.31, 5.886], [1.128, 6.322, 11.482], [8.082, 2.625, 11.157], [4.448, 0.219, 10.016], [9.83, 2.774, 5.584], [2.514, 5.866, 5.709], [5.71, 3.415, 8.057], [9.51, 1.72, 14.509], [1.929, 0.677, 11.929], [7.04, 8.724, 5.883], [5.072, 8.407, 15.114], [9.885, 9.787, 13.418], [8.46, 1.379, 8.065], [5.642, 3.345, 9.649], [8.53, 1.385, 12.096], [4.424, 7.41, 6.629], [7.314, 7.801, 11.007], [5.634, 8.903, 5.079], [6.465, 4.98, 11.884], [9.673, 0.876, 13.127], [9.16, 6.843, 7.422], [8.917, 5.226, 5.371], [3.448, 1.453, 9.662], [8.085, 7.219, 9.72], [3.354, 1.25, 6.56], [6.888, 8.104, 7.405], [0.829, 4.963, 12.249], [7.098, 3.296, 5.788], [4.581, 2.198, 6.049], [8.854, 0.055, 7.215], [0.595, 1.405, 12.54], [4.293, 8.969, 12.007], [1.863, 7.658, 7.506], [6.785, 6.577, 11.922], [6.256, 8.85, 10.379], [5.329, 9.941, 11.116], [8.114, 7.74, 5.136], [9.919, 2.077, 23.873], [6.612, 8.675, 16.494], [0.675, 6.021, 19.847], [7.11, 2.074, 23.924], [9.92, 5.579, 23.871], [2.699, 10.566, 18.5], [2.18, 3.826, 22.112], [4.676, 9.075, 23.874], [8.026, 1.777, 17.886], [0.693, 8.685, 19.766], [4.226, 0.468, 19.67], [0.714, 10.824, 23.5], [8.099, 4.706, 17.207], [4.435, 3.979, 19.552], [4.67, 2.082, 23.869], [8.518, 5.559, 20.092], [8.548, 2.076, 22.401], [4.628, 1.931, 18.196], [4.711, 7.325, 21.915], [1.835, 3.543, 15.539], [9.926, 9.077, 23.874], [7.446, 7.433, 18.266], [2.658, 3.883, 18.392], [4.667, 5.579, 23.875], [7.109, 5.575, 23.925], [4.705, 3.832, 21.915], [6.417, 5.658, 17.706], [5.964, 7.326, 23.5], [8.948, 6.654, 15.941], [3.299, 5.577, 22.399], [8.516, 3.726, 18.981], [9.498, 7.297, 19.431], [2.186, 7.355, 19.835], [7.43, 3.826, 22.111], [0.717, 7.326, 23.496], [0.656, 0.921, 17.182], [6.364, 3.8, 18.842], [8.413, 2.157, 20.346], [10.414, 3.919, 18.507], [9.956, 3.825, 21.917], [1.264, 3.916, 19.939], [3.416, 8.326, 16.496], [8.547, 5.576, 22.4], [7.948, 10.884, 19.598], [9.959, 10.824, 21.916], [1.861, 5.576, 23.922], [10.105, 6.898, 17.572], [0.766, 10.715, 19.075], [1.86, 2.075, 23.928], [7.116, 9.077, 23.926], [7.434, 10.825, 22.108], [5.96, 3.826, 23.498], [6.077, 10.278, 19.325], [5.492, 4.68, 13.105], [7.435, 7.327, 22.114], [5.967, 10.824, 23.499], [2.184, 10.826, 22.112], [4.71, 10.823, 21.917], [2.404, 7.34, 17.926], [9.96, 7.327, 21.914], [3.595, 2.242, 20.395], [3.303, 9.077, 22.4], [3.296, 2.076, 22.401], [0.944, 1.934, 19.987], [3.035, 5.373, 20.368], [2.186, 7.328, 22.106], [3.624, 8.942, 20.308], [0.71, 3.825, 23.5], [5.224, 5.942, 19.315], [8.552, 9.076, 22.402], [1.867, 9.074, 23.923], [9.394, 10.156, 18.514], [5.983, 0.324, 12.267], [1.43, 5.417, 16.884], [5.184, 4.67, 16.492], [5.02, 8.295, 17.725], [2.7, 1.84, 16.697], [0.352, 3.753, 13.969], [6.187, 2.508, 16.774], [8.582, 8.737, 16.162], [3.049, 10.13, 15.736], [6.854, 6.663, 15.82], [3.083, 0.928, 12.992], [9.254, 7.29, 14.079], [9.133, 0.391, 16.357], [5.927, 7.957, 19.954], [10.257, 5.237, 15.415], [8.231, 8.907, 20.346], [4.797, 10.63, 14.162], [4.559, 1.967, 15.391], [4.916, 5.984, 14.698], [2.958, 6.649, 15.523], [6.644, 10.64, 15.992]]}, "run_times": ["melt and quench of 2 cells with the learned potential PET-MAD, 64 runs (165 atoms): 2,091 to 6,829 s each on 4 vCPUs (AMD EPYC, Intel Xeon).", "r²SCAN relaxation in VASP, 128 runs (165 atoms): 1,042 to 4,880 s each on 16 vCPUs (AMD EPYC, Intel Xeon).", "HSE06 single point in VASP, 4 runs (165 atoms): 1,781 to 2,546 s each on 16 vCPUs (AMD EPYC)."]}